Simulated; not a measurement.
{"title": "A matched pair for the selective deposition of Mo: MoCl₅, with pyridine as the inhibitor, on Mo(110) and on hydroxylated Si₃N₄", "precursor": "MoCl₅ [molybdenum pentachloride]", "inhibitor": "pyridine", "co-reactant": "H₂ [hydrogen]", "series": ["Selective deposition: MoCl₅ [molybdenum pentachloride], after each inhibitor, on two surfaces. The first is bare Mo(110), and the second is β-Si₃N₄(0001) with 6.0 OH and 6.0 NH per nm²", "Selective deposition: MoCl₅ [molybdenum pentachloride], after pyridine, on two surfaces. The first is bare Mo(110), and the second is each member in turn"], "method": "Plane-wave PAW DFT, on periodic slabs. Learned potentials quenched any glass and proposed the poses and paths, and r²SCAN+rVV10 refined the lowest, so it gives the structures, bond lengths and charges. The other functionals' energies are single points on those structures, with hybrids only where the slab has a gap. A lower pose or path may exist, and only a few sorts of first reaction were searched. On a layer those were up to three sorts at what is left of the surface, and one attack on the inhibitor.", "known_errors": "Such calculations failed our test of whether they predict a measured selectivity. A kinetic rule, which we fixed beforehand, turned their energies into a call of growth on one surface, on the other, or with no selectivity. It was right for 22 of 50 published cases (44%), where always saying “no selectivity” is right for 25. Of the 25 selective cases it got 6 and had 3 backwards, and it called 9 of the other 25 selective. Where all the functionals agreed it was right for 19 of 38. On 24 further cases it got 11, as does that same guess. This tests the slabs, the energies and that rule together, and says nothing of any one energy's accuracy. The simpler comparisons of rates that are given here weren't tested themselves, and neither they nor the methods' agreement should be read as a forecast of whether or where a film grows. Each surface is one small, ideal patch, which is taken to stay as it is. A rate is that of the most reactive site that was found, however scarce, so a face with few such sites can seem as reactive as one with many. Steps, grain boundaries, dirt, later reactions, the precursor's decomposition in the gas and the growth of nuclei are left out, so a ratio of first steps' rates isn't a film's selectivity. This method's transition states missed our check against measurements: r²SCAN+rVV10 put 18 of 19, mostly of small molecules on silicon and metals, lower against the gas than experiments do, and was off by 0.38 eV on average (76% of their mean size, or 3.7 decades in a rate at 250 °C), and rev-vdW-DF2 by 0.30 eV (59%). A second check judged r²SCAN+rVV10's mean errors by pass marks that we fixed beforehand. Its measurements are mostly of small molecules, and its desorptions mostly of weakly bound ones, near 200 K. The 55 free-energy barriers to desorption from metals were 22% off, mostly too high, which passes, but is no better than guessing one value for all (rev-vdW-DF2 was 30% off, mostly too low, and misses). Without Au and Ag r²SCAN+rVV10's error is 32%, which would miss. The 31 on bare oxides and graphite were 18% off, which passes (rev-vdW-DF2 was 29% off, and misses). The 20 prefactors of desorption were 1.5 decades off, mostly too high, which only just passes, but is no better than guessing one value for all. The 16 free-energy barriers to a first reaction on metals were 26% off, mostly too low, which misses (rev-vdW-DF2 was 26% off, mostly too low, and misses). The 14 free-energy barriers to a layer's decomposition on metals were 51% off, mostly too high, which misses, and is no better than guessing one value for all (rev-vdW-DF2 was 50% off, and misses). The worst was four times too high, in a perfect layer that left its fragments no free site, and 3 more layers gave no value. The 10 chances that a precursor reacts at a collision were 4.2 decades off, too high in 8, which misses, and is no better than guessing one value for all (rev-vdW-DF2 was 4.0 decades off, too high in 8, and misses). About half of those references are our estimates from the dose that saturates a face, whereas the calculation is for its best site. The 12 chances that H₂ or CH₄ reacts at a collision with a metal were 1.6 decades off, too high in 12, which passes (rev-vdW-DF2 was 1.0 decades off, too high in 10, and passes). The 43 full layers' densities were 27% off, which misses. On metals the outcome was right for 42 of 43 molecules that react on heating, and 18 of 27 that leave whole, which misses. Another 5 of its slowest cases hadn't ended. No rate was checked for a precursor of Mo, Ru or Hf, on a native oxide, or for any precursor on a layer. The hydroxylated Si₃N₄ slab isn't in its lowest form. The values here count from the slab as it was prepared, unless they say otherwise.", "definitions": "Energies are electronic ones, in eV, with no zero-point term. A binding energy, a top and a reaction energy count from the surface and the molecule apart, and are negative where they lie lower. A reaction's top is its highest saddle, or what stands in for one, and its products may lie higher still. Its barrier is that top above the whole molecule's bound state, as it's given. No barrier was searched between that state and the gas or a path's start, so the desorption barrier is taken as the binding's size. A reaction's values are those of the site where its path was followed, and its product may lie lower at another. A table of the fastest reaction's rates takes each method's own fastest at each temperature. But on a layer each reaction's way in from the gas was followed too, and gives the top where it's the harder step. A layer's loss counts from the intact layer, with any co-reactant apart. It's that of one of the better-held molecules, so a weaker one may go sooner, and the last ones later. A method that has no value for it is given r²SCAN+rVV10's in the fates. Those and the uptakes are a freshly dosed layer's, before any co-reactant. A star marks what is bound to the surface, and ·H a molecule or ligand that has taken up a hydrogen.", "rates": {"about": "Rates are by transition-state theory, from each named method's energies on r²SCAN+rVV10's structures, with a value for each temperature. The spread is the range of the methods' logarithms. rev-vdW-DF2 and optB88-vdW are close kin, so their agreement shows little. Gases are ideal, with their translation, rigid rotation, symmetry number and spin. Calculated vibrations are r²SCAN+rVV10's harmonic ones, of the whole molecule and of the surface's light atoms that it engages. A small imaginary one counts as real, and any under 50 cm⁻¹ is raised to that. Vibrations from the clean face are r²SCAN+rVV10's harmonic ones for the same sort of state without the inhibitor, so they leave out any entropy that crowding takes. Estimated vibrations come from a rule of ours, which turns a gas's rigid motions into soft vibrations and is fitted to calculated ones, so their prefactors are only typical ones. On 919 calculated states, most of them outside that fit, it misses the free energy's thermal part by 12% on average (about 13-fold in a rate at 280 °C), and by far more with bulky ligands, so it's shifted to match a like calculated state where there is one. Every site is taken to cover 0.2 nm², to match the calculated one, to ignore its neighbours and to trap each molecule that strikes it while it's empty. Desorption follows from that by detailed balance. “At once” marks a constant over kT/h, about 10¹³ s⁻¹, where this theory fails and no spread is given. A reaction's rate is how fast an unreacted site is converted for good, if that were its only reaction. A product can fall back until its by-product leaves, or until a further step uses it up, which is assumed to take a second. Only the time that a site spends unreacted is counted, so a rate can exceed that step's. A reaction with no barrier, whose product lies below the bound molecule, is taken straight from the gas, with no wait as that molecule, so its rate is an upper limit. A layer's group that leaves as a molecule counts as lost only once it's in the gas. An H atom that splits off an arriving molecule on a metal is assumed not to return. The rate includes the wait for a molecule, so it can't exceed the collisions, and methods that all reach that limit may still differ on the barrier. Tunnelling, other conformers and a weakly bound molecule's free gliding are left out, so the spread isn't the whole error. These are single steps on an ideal face, and not rates of growth.", "celsius": [250, 400, 550], "pressures_Pa": {"precursor": 10, "inhibitor": 100, "co-reactant": 100}}, "surfaces": {"Mo(110)": {"is": "bare Mo(110)", "work_function_eV": {"r²SCAN+rVV10": 4.74}}, "hydroxylated Si₃N₄": {"is": "β-Si₃N₄(0001) with 6.0 OH and 6.0 NH per nm²", "note": "The crystal's own narrow channels run straight through the slab, to its held back. Its lowest empty level lies at its back.", "slab's_band_edges_from_the_vacuum_eV": {"r²SCAN+rVV10": {"highest_filled": -6.61, "lowest_empty": -1.92}, "HSE06-D3(BJ)": {"highest_filled": -7.25, "lowest_empty": -2.17}}}}, "precursor_on_the_clean_surfaces": {"Mo(110)": {"cell": "1.12 nm², 64 atoms before the gas, 3×3 k-points and 510 eV", "doubts": ["Some of these results are doubtful; see the notes after them."], "whole_molecule": {"held_by": "4 bonds between its Mo and the face's Mo and 8 bonds between its Cl and the face's Mo", "shortest_distances_Å": {"its Mo to the face's Mo": 2.58, "its Cl to the face's Mo": 2.41}, "its_most_stretched_bond": "Mo–Cl, by 16%", "bader_charge_of_the_bound_molecule_e": -1.8, "binding_energy_eV": {"r²SCAN+rVV10": -6.78, "rev-vdW-DF2": -6.31, "optB88-vdW": -6.23, "spread": "0.55 eV (8%)"}, "vibrations": "calculated", "desorption": {"log10_prefactor_per_second_at_400_C": 17.4, "log10_rate_constant_per_second": {"r²SCAN+rVV10": [-46.6, -32.3, -23.3], "rev-vdW-DF2": [-42.0, -28.8, -20.4], "optB88-vdW": [-41.3, -28.2, -19.9], "spread": [5.3, 4.1, 3.4]}}}, "fastest_reaction_by_r²SCAN+rVV10_at_400_C": {"equation": "MoCl₅ → MoCl₄* + Cl*", "doubts": ["Some of these results are doubtful; see the notes after them."], "sort": "scission of its Mo–Cl bond", "bader_charge_of_the_gas's_atoms_at_its_end_e": -2.19, "reaction_energy_eV": {"r²SCAN+rVV10": -7.56, "rev-vdW-DF2": -6.98, "optB88-vdW": -6.85, "spread": "0.71 eV (9%)"}, "vibrations": "calculated", "notes_on_the_results": {"doubts": ["No barrier was found on the path to its product, so its rate is an upper limit."]}}, "log10_rate_of_the_fastest_reaction_per_site_per_second": {"r²SCAN+rVV10": [4.1, 4.1, 4.0], "rev-vdW-DF2": [4.1, 4.1, 4.0], "optB88-vdW": [4.1, 4.1, 4.0], "spread": [0.0, 0.0, 0.0]}, "notes_on_the_results": {"doubts": ["The search for poses also met a reacted state (MoCl₅ → MoCl₃* + Cl* + Cl*) at about -7.7 eV in r²SCAN+rVV10, below the bound molecule and every product on the surface that is given. No path to it is given, so the molecule may be held more firmly than these values and rates suggest."]}}, "hydroxylated Si₃N₄": {"cell": "1.50 nm², 150 atoms before the gas, 1×1 k-points and 540 eV", "doubts": ["Some of these results are doubtful; see the notes after them."], "whole_molecule": {"held_by": "1 bond between its Mo and the face's O and 5 hydrogen bonds between its Cl and the face's H", "shortest_distances_Å": {"its Mo to the face's O": 1.87, "its Cl to the face's H": 2.06}, "its_most_stretched_bond": "Mo–Cl, by 9%", "bader_charge_of_the_bound_molecule_e": -0.36, "binding_energy_eV": {"r²SCAN+rVV10": -1.74, "rev-vdW-DF2": -1.49, "optB88-vdW": -1.75, "HSE06-D3(BJ)": -1.89, "spread": "0.40 eV (23%)"}, "vibrations": "calculated", "desorption": {"log10_prefactor_per_second_at_400_C": 18.0, "log10_rate_constant_per_second": {"r²SCAN+rVV10": [2.3, 5.9, 8.1], "rev-vdW-DF2": [4.8, 7.8, 9.6], "optB88-vdW": [2.3, 5.8, 8.0], "HSE06-D3(BJ)": [1.0, 4.8, 7.2], "spread": [3.8, 3.0, 2.4]}}}, "fastest_reaction_by_r²SCAN+rVV10_at_400_C": {"equation": "O–H* + MoCl₅ → O–MoCl₄* + HCl", "doubts": ["Its top is the highest structure on the lowest way through all that DFT's search calculated, and may be no true saddle.", "Some of these results are doubtful; see the notes after them."], "sort": "exchange of its Cl with the face's O–H", "lengths_at_its_top_Å": {"O–H, parting": 3.96, "H–Cl, forming": 1.48, "Mo–O, forming": 1.82}, "barrier_eV": {"r²SCAN+rVV10": 1.44, "rev-vdW-DF2": 1.31, "optB88-vdW": 1.37, "HSE06-D3(BJ)": 1.41, "spread": "0.13 eV (9%)"}, "top_eV": {"r²SCAN+rVV10": -0.3, "rev-vdW-DF2": -0.18, "optB88-vdW": -0.38, "HSE06-D3(BJ)": -0.48, "spread": "0.30 eV (100%)"}, "reaction_energy_with_the_by_product_in_the_gas_eV": {"r²SCAN+rVV10": -0.41, "rev-vdW-DF2": -0.28, "optB88-vdW": -0.49, "HSE06-D3(BJ)": -0.63, "spread": "0.35 eV (85%)"}, "desorption_barrier_of_the_by_product_eV": {"r²SCAN+rVV10": 0.38, "rev-vdW-DF2": 0.35, "optB88-vdW": 0.4, "HSE06-D3(BJ)": 0.4, "spread": "0.05 eV (13%)"}, "vibrations": "calculated", "log10_prefactor_per_second_at_400_C": 13.7, "notes_on_the_results": {"doubts": ["An approximate top stands in for its transition state, so its rate is rough."]}}, "log10_rate_of_the_fastest_reaction_per_site_per_second": {"r²SCAN+rVV10": [1.8, 2.7, 2.1], "rev-vdW-DF2": [2.3, 1.8, 1.4], "optB88-vdW": [2.5, 3.2, 2.6], "HSE06-D3(BJ)": [2.1, 3.7, 3.1], "spread": [0.7, 1.9, 1.7]}, "notes_on_the_results": {"doubts": ["2 of the face's protons moved to, or well towards, another atom under the bound molecule. The binding includes that, and no barrier to it was searched for."]}}}, "inhibitor_on_the_clean_surfaces": {"Mo(110)": {"cell": "1.12 nm², 64 atoms before the gas, 3×3 k-points and 510 eV", "whole_molecule": {"held_by": "1 bond between its N and the face's Mo and 9 bonds between its C and the face's Mo", "shortest_distances_Å": {"its N to the face's Mo": 2.08, "its C to the face's Mo": 2.2}, "its_most_stretched_bond": "C–N, by 6%", "bader_charge_of_the_bound_molecule_e": -1.15, "binding_energy_eV": {"r²SCAN+rVV10": -3.17, "rev-vdW-DF2": -2.86, "optB88-vdW": -2.65, "spread": "0.52 eV (16%)"}, "vibrations": "calculated", "desorption": {"log10_prefactor_per_second_at_400_C": 17.9, "log10_rate_constant_per_second": {"r²SCAN+rVV10": [-12.4, -5.6, -1.4], "rev-vdW-DF2": [-9.4, -3.3, 0.6], "optB88-vdW": [-7.4, -1.7, 1.8], "spread": [5.0, 3.9, 3.2]}}}, "fastest_reaction_by_r²SCAN+rVV10_at_400_C": {"equation": "pyridine → C₅H₄N* + H*, by C–H scission", "doubts": ["Some of these results are doubtful; see the notes after them."], "sort": "scission of one of its C–H bonds", "lengths_at_its_top_Å": {"C–H, parting": 1.66}, "bader_charge_of_the_gas's_atoms_at_its_end_e": -1.78, "barrier_eV": {"r²SCAN+rVV10": 0.82, "rev-vdW-DF2": 0.76, "optB88-vdW": 0.78, "spread": "0.06 eV (7%)"}, "top_eV": {"r²SCAN+rVV10": -2.35, "rev-vdW-DF2": -2.1, "optB88-vdW": -1.87, "spread": "0.48 eV (20%)"}, "reaction_energy_eV": {"r²SCAN+rVV10": -3.29, "rev-vdW-DF2": -2.95, "optB88-vdW": -2.74, "spread": "0.55 eV (17%)"}, "vibrations": "calculated", "log10_prefactor_per_second_at_400_C": 13.5, "notes_on_the_results": {"doubts": ["By r²SCAN+rVV10 at 400 °C its H could return within a second, so its rate holds only if that H is carried off."]}}, "log10_rate_of_the_fastest_reaction_per_site_per_second": {"r²SCAN+rVV10": [5.4, 5.4, 5.3], "rev-vdW-DF2": [5.4, 5.4, 5.3], "optB88-vdW": [5.4, 5.4, 5.3], "spread": [0.0, 0.0, 0.0]}}, "hydroxylated Si₃N₄": {"cell": "1.50 nm², 150 atoms before the gas, 1×1 k-points and 540 eV", "whole_molecule": {"held_by": "1 hydrogen bond between its N and the face's H", "shortest_distances_Å": {"its N to the face's H": 1.6}, "bader_charge_of_the_bound_molecule_e": 0.09, "binding_energy_eV": {"r²SCAN+rVV10": -0.8, "rev-vdW-DF2": -0.77, "optB88-vdW": -0.89, "HSE06-D3(BJ)": -0.83, "ωB97M-V": -0.76, "spread": "0.13 eV (16%)"}, "vibrations": "calculated", "desorption": {"log10_prefactor_per_second_at_400_C": 16.1, "log10_rate_constant_per_second": {"r²SCAN+rVV10": [9.6, 11.1, 12.0], "rev-vdW-DF2": [9.9, 11.3, 12.1], "optB88-vdW": [8.8, 10.4, 11.5], "HSE06-D3(BJ)": [9.3, 10.9, 11.8], "ωB97M-V": [9.9, 11.3, 12.2], "spread": [1.1, 0.9, 0.7]}}}, "reactions": "None was found, of the sorts that are searched."}}, "inhibitor_layers": {"Mo(110)": {"form": "a layer of C₅H₄N from pyridine, held by N–Mo and C–Mo bonds (pyridine → C₅H₄N* + ½ H₂)", "molecules_in_the_cell": 7, "molecules_per_nm2": 4.6, "height_Å": 5.1, "bonds_to_the_face": {"C–Mo": {"for_each_molecule": 2.7, "mean_Å": 2.32}, "N–Mo": {"for_each_molecule": 2.3, "mean_Å": 2.28}}, "share_of_the_face_hidden_from_above": 0.93, "widest_opening_from_above_Å": 1.1, "widest_opening_with_one_missing_Å": 1.5, "energy_of_adding_the_first_eV": {"r²SCAN+rVV10": -2.46, "rev-vdW-DF2": -2.28, "optB88-vdW": -2.1, "spread": "0.36 eV (15%)"}, "loss_by_H₂": {"equation": "C₅H₄N* + H₂ → pyridine + H*", "doubts": ["Some of these results are doubtful; see the notes after them."], "top_eV": {"rev-vdW-DF2": 0.14, "optB88-vdW": 0.24}, "reaction_energy_with_the_by_product_in_the_gas_eV": {"r²SCAN+rVV10": 0.96, "rev-vdW-DF2": 0.82, "optB88-vdW": 0.85, "spread": "0.14 eV (15%)"}, "vibrations": "calculated", "log10_rate_per_molecule_per_second": {"r²SCAN+rVV10": [-5.9, -0.7, 1.7], "rev-vdW-DF2": [-2.7], "optB88-vdW": [-2.4, 1.1, 1.9]}, "notes_on_the_results": {"doubts": ["Its path passes through a minimum at -1.45 eV in r²SCAN+rVV10, and its rate includes the wait there, with another state's vibrations standing in for that minimum's.", "Its saddle is DFT's version of a proposed path's top, and wasn't joined to the reactants and the product, so a higher one may lie on the way.", "The saddle relaxes back to a split H₂, whose energy is known only in r²SCAN+rVV10. The other methods' rates shift that by their median difference in 35 like losses on this face.", "The layer is crowded, in that its weakest molecule gains 1.4 eV less than a lone one in r²SCAN+rVV10. Any one molecule's loss can relieve that, so a fast loss may only thin the layer."]}}}, "hydroxylated Si₃N₄": {"no_layer": "No layer was built, since by r²SCAN+rVV10 the whole molecule leaves within a second even at 100 °C, and no reaction that was found would leave a lasting product within an hour at 1 kPa and up to 400 °C."}}, "precursor_on_a_full_layer": {"Mo(110)": {"cell": "1.54 nm², with 158 atoms in the slab and its layer, 2×2 k-points and a cutoff of 510 eV", "doubts": ["Some of these results are doubtful; see the notes after them."], "not_searched": ["No further reaction was searched, since in the learned potential the precursor reacts freely with the face itself."], "whole_molecule": {"held_by": "the charge that it has traded with the surface, with no bond or hydrogen bond, going by distances", "shortest_distances_Å": {"its Cl to an inhibitor's H": 2.54}, "height_of_its_Mo_above_the_undisturbed_layer's_highest_heavy_atom_Å": 2.6, "bader_charge_of_the_bound_molecule_e": -0.9, "binding_energy_eV": {"r²SCAN+rVV10": -2.51, "rev-vdW-DF2": -2.02, "optB88-vdW": -2.28, "spread": "0.49 eV (20%)"}, "vibrations": "estimated", "desorption": {"log10_prefactor_per_second_at_400_C": 16.8, "log10_rate_constant_per_second": {"r²SCAN+rVV10": [-6.0, -0.9, 2.3], "rev-vdW-DF2": [-1.2, 2.8, 5.4], "optB88-vdW": [-3.7, 0.9, 3.8], "spread": [4.8, 3.7, 3.1]}}}, "fastest_reaction_by_r²SCAN+rVV10_at_400_C": {"equation": "MoCl₅ → MoCl₄* + Cl*, where the product has changes beyond this equation (1 more Cl parted from the Mo)", "doubts": ["Some of these results are doubtful; see the notes after them."], "sort": "scission of its Mo–Cl bond", "reaction_energy_eV": {"r²SCAN+rVV10": -2.32, "rev-vdW-DF2": -1.68, "optB88-vdW": -1.66, "spread": "0.66 eV (28%)"}, "vibrations": "from the clean face and estimated", "notes_on_the_results": {"doubts": ["No barrier was found on the path to its product. By r²SCAN+rVV10 at 400 °C its product mostly falls back, so its rate rests on the assumed further step, and would be higher if that is quicker.", "That nothing hinders its way from the gas is the learned potential's finding alone.", "Other bonds changed too, or an inhibitor was pushed up, and the energies include that."]}}, "note_on_the_rates": "They take the molecule to wait as the bound ion, whose coverage isn't known. An empty site's rate, which is an upper limit, has a log10 of 2.3 at 400 °C in r²SCAN+rVV10.", "log10_rate_of_the_fastest_reaction_per_site_per_second": {"r²SCAN+rVV10": [-3.0, -2.6, -2.4], "rev-vdW-DF2": [-4.4, -3.7, -4.6], "optB88-vdW": [-7.1, -5.8, -5.2], "spread": [4.1, 3.2, 2.8]}, "notes_on_the_results": {"doubts": ["The bound precursor is partly or wholly an ion, with no bond to the face or the layer. Such ions repel, so this binding holds only for about one to a cell, and doesn't show that they would fill the sites. No hybrid checked that transfer of charge, which semilocal functionals tend to overstate."]}}}, "precursor_on_a_layer_with_one_molecule_missing": {"Mo(110)": {"cell": "1.54 nm², with 148 atoms in the slab and its layer, 2×2 k-points and a cutoff of 510 eV", "doubts": ["Some of these results are doubtful; see the notes after them."], "not_searched": ["No further reaction was searched, since in the learned potential the precursor reacts freely with the face itself."], "whole_molecule": {"held_by": "the charge that it has traded with the surface, with no bond or hydrogen bond, going by distances", "shortest_distances_Å": {"its Cl to the face's Mo": 3.49}, "height_of_its_Mo_above_the_undisturbed_layer's_highest_heavy_atom_Å": 1.6, "bader_charge_of_the_bound_molecule_e": -0.99, "binding_energy_eV": {"r²SCAN+rVV10": -2.58, "rev-vdW-DF2": -1.99, "optB88-vdW": -2.3, "spread": "0.59 eV (23%)"}, "vibrations": "estimated", "desorption": {"log10_prefactor_per_second_at_400_C": 16.8, "log10_rate_constant_per_second": {"r²SCAN+rVV10": [-6.6, -1.4, 1.9], "rev-vdW-DF2": [-1.0, 3.0, 5.5], "optB88-vdW": [-3.9, 0.7, 3.6], "spread": [5.6, 4.4, 3.6]}}}, "fastest_reaction_by_r²SCAN+rVV10_at_400_C": {"equation": "MoCl₅ → MoCl₄* + Cl*", "doubts": ["Some of these results are doubtful; see the notes after them."], "sort": "scission of its Mo–Cl bond", "reaction_energy_eV": {"r²SCAN+rVV10": -3.24, "rev-vdW-DF2": -2.6, "optB88-vdW": -2.65, "spread": "0.64 eV (20%)"}, "vibrations": "from the clean face and estimated", "notes_on_the_results": {"doubts": ["No barrier was found on the path to its product, so its rate is an upper limit.", "That nothing hinders its way from the gas is the learned potential's finding alone."]}}, "log10_rate_of_the_fastest_reaction_per_site_per_second": {"r²SCAN+rVV10": [4.1, 4.1, 4.0], "rev-vdW-DF2": [4.1, 3.9, 1.1], "optB88-vdW": [4.1, 4.0, 1.4], "spread": [0.0, 0.2, 2.9]}, "other_reactions": [{"equation": "MoCl₅ → its products* (Mo–Cl parted)", "doubts": ["Some of these results are doubtful; see the notes after them."], "r²SCAN+rVV10": {"reaction_energy_eV": -2.87}, "notes_on_the_results": {"doubts": ["No barrier was found.", "That nothing hinders its way from the gas is the learned potential's finding alone.", "Its product has a MoCl₄ with no bond to the face or the layer. Whether that would stay wasn't calculated."]}}], "notes_on_the_results": {"doubts": ["The bound precursor is partly or wholly an ion, with no bond to the face or the layer. Such ions repel, so this binding holds only for about one to a cell, and doesn't show that they would fill the sites. No hybrid checked that transfer of charge, which semilocal functionals tend to overstate."]}}}, "comparison": {"about": "These are calculated steps on ideal slabs, and no forecast of whether or where a film grows, even where the methods agree. A rule that we built on such steps called 22 of 50 published cases of selective deposition rightly (44%), where always saying “no selectivity” gets 25. What follows comes from the same states as the rates above. The precursor's uptake is how often an empty site gains it for at least a second. Where the bound molecule stays that long, every collision is assumed to count, less any that a calculated saddle before that state turns back. Otherwise it's the collisions times the chance of its likeliest reaction that leaves its central atom there. It has a range where a product can fall back or carry that atom off, or where the whole molecule, if it ignored its neighbours, would fill most sites but leaves within a second, as the further step that uses that state up takes a second or no time. Where r²SCAN+rVV10 has a by-product leave within that second, its calculated exit is the further step, and gives no range. By our own criterion the inhibitor stays where a lone molecule takes the layer's form within 100 s at 100 Pa, and then can't return to the gas within a second. A form that loses an H to a metal, or an acidic one to a bare metallic nitride's N or a metal's adsorbed O (whose hop to the metal is assumed), stays instead unless it's over 0.2 eV uphill in free energy, with that H adsorbed or gone as H₂ at 0.1 Pa, and always where we lack the H's energy. The layer is then taken to be complete, unless heat removes one of its molecules, or takes one over the top of a scission on a metal (other than a β hydrogen's), within a second, which may only thin it, and the precursor then has no rate. Nor has it where a form that wouldn't last crosses such a top, or loses one of two fragments other than H, sooner than it returns to the gas. Otherwise, where no form stays the surface is taken to be clean, though a few molecules may still break there, and where only another form does, whose layer wasn't calculated, the precursor has no rate. A layer is full by our own cut-off on what a further molecule gains, and a missing molecule's site is as it was before the inhibitor came. Further bonds, cross-links and reactions of a molecule's leftover ligands are left out, and only a few sorts of loss were searched. A form that has given off a by-product is assumed not to return, though on a hydroxylated oxide it might, by taking a neighbouring OH's proton.", "the_inhibitor's_fate": {"Mo(110)": {"note": "These leave out its decomposition, which has no calculated rate.", "r²SCAN+rVV10": ["stays unless it decomposes", "stays unless it decomposes", "stays unless it decomposes"], "rev-vdW-DF2": ["stays unless it decomposes", "stays unless it decomposes", "stays unless it decomposes"], "optB88-vdW": ["stays unless it decomposes", "stays unless it decomposes", "stays unless it decomposes"]}, "hydroxylated Si₃N₄": {"r²SCAN+rVV10": ["doesn't stay", "doesn't stay", "doesn't stay"], "rev-vdW-DF2": ["doesn't stay", "doesn't stay", "doesn't stay"], "optB88-vdW": ["doesn't stay", "doesn't stay", "doesn't stay"], "HSE06-D3(BJ)": ["doesn't stay", "doesn't stay", "doesn't stay"], "ωB97M-V": ["doesn't stay", "doesn't stay", "doesn't stay"]}}, "log10_of_the_precursor's_uptake_on_Mo(110)_over_that_on_hydroxylated Si₃N₄": {"without the inhibitor": {"r²SCAN+rVV10": [0.6, 1.4, 1.9], "rev-vdW-DF2": [1.7, 2.3, 2.7], "optB88-vdW": [0.2, 0.9, 1.5], "spread": [1.5, 1.4, 1.2]}}, "at_400_C": {"the inhibitor": "By r²SCAN+rVV10, on Mo(110) the inhibitor stays unless it decomposes, and on hydroxylated Si₃N₄ it doesn't stay. On Mo(110) H₂ removes a better-held molecule of the layer in very roughly 10^1 s (C₅H₄N* + H₂ → pyridine + H*, +1.0 eV), which may only thin it, as it's crowded. What that leaves can differ from the calculated gap. On Mo(110) no rate is given for the layer's loss by heat. The film's own surface is like Mo(110), so in this model further doses of the inhibitor would fare on the film as they do there.", "without the inhibitor": "By r²SCAN+rVV10, on Mo(110) the precursor binds by 6.8 eV and stays, and is assumed to be taken up at every collision, which is an upper limit, as any barrier on its way in is left out. On hydroxylated Si₃N₄ the precursor is taken up by reacting (O–H* + MoCl₅ → O–MoCl₄* + HCl), at very roughly 10^3 s⁻¹. On hydroxylated Si₃N₄ the top is approximate, so the rate is rough. Its calculated uptake is at least tenfold faster on Mo(110) by r²SCAN+rVV10 and rev-vdW-DF2, but within tenfold on the two by optB88-vdW. It's over 1 s⁻¹ on both by all 3 methods."}}}